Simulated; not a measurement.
{"formula": "ScWO4", "space_group": "Cmmm", "property": "shifts of the vibrations at Γ with pressure", "method": {"name": "harmonic modes at Γ, from force constants by displacements in r²SCAN+U, in cells with 2% less and more volume, with the shape and atoms relaxed, in the same magnetic order", "program": "The DFT code, with our own scripts for the modes and their slopes", "known_error": "We haven't tested a magnet's slopes against measurement, but in 14 insulators without moments, half of 62 measured slopes, all under 10 cm⁻¹ per GPa, were met within 0.4."}, "notes": ["A Grüneisen parameter is −d ln ν/d ln V, and a slope is that times the frequency over the bulk modulus, both at zero pressure and 0 K.", "In our tests, two codes' Grüneisen parameters differed by up to 0.15 for lines above 170 cm⁻¹, and mostly by up to 0.4 for those from 90 to 150, and none under 90 was compared. For a line near 90 cm⁻¹ that pressure softens fast, they were −5.9 and −4.4.", "Polar modes are taken at their transverse frequencies.", "The magnetic order lowers the symmetry, and so splits some lines. Their means are given.", "The values leave out spin–orbit coupling.", "The remaining notes are on the crystal's structure and ground state.", "The gap in r²SCAN+U may be too narrow, but a U on Mo or W can also open a gap in a crystal that is really a metal.", "The magnetic orders were compared without spin–orbit coupling, which is strong on W, and can change which is lowest.", "r²SCAN+U can choose the wrong magnetic order, or give one to a crystal that really has none.", "A U can give moments to a compound with one d electron that really has none, as it does the metal SrVO₃, and VO₂, whose ions really pair."], "caution": "The crystal's structure or ground state is in some doubt; see the notes after the results.", "values": {"highest_mode_slope_cm-1_per_GPa": 5.0, "highest_mode_gruneisen_parameter": 1.27, "least_gruneisen_parameter_of_modes_from_50_cm-1": -5.7, "modes": [{"frequency_cm-1": 115, "symmetry": "B1u", "allowed_in": "infrared", "gruneisen_parameter": 0.6, "slope_cm-1_per_GPa": 0.3, "kinetic_energy_and_motion": "Sc 44%, W 33%, O 23%"}, {"frequency_cm-1": 136, "symmetry": "B1g", "allowed_in": "Raman", "gruneisen_parameter": -5.7, "slope_cm-1_per_GPa": -3.7, "kinetic_energy_and_motion": "O 100%"}, {"frequency_cm-1": 178, "symmetry": "B3u", "allowed_in": "infrared", "gruneisen_parameter": 1.18, "slope_cm-1_per_GPa": 1.0, "kinetic_energy_and_motion": "O 68%, Sc 29%"}, {"frequency_cm-1": 252, "symmetry": "B2u", "allowed_in": "infrared", "gruneisen_parameter": -1.19, "slope_cm-1_per_GPa": -1.4, "kinetic_energy_and_motion": "O 85%"}, {"frequency_cm-1": 294, "symmetry": "B2u", "allowed_in": "infrared", "gruneisen_parameter": 3.23, "slope_cm-1_per_GPa": 4.4, "kinetic_energy_and_motion": "Sc 81%, W 18%"}, {"frequency_cm-1": 316, "symmetry": "B1u", "allowed_in": "infrared", "gruneisen_parameter": 2.94, "slope_cm-1_per_GPa": 4.4, "kinetic_energy_and_motion": "O 60%, Sc 37%"}, {"frequency_cm-1": 349, "symmetry": "B3u", "allowed_in": "infrared", "gruneisen_parameter": 0.63, "slope_cm-1_per_GPa": 1.0, "kinetic_energy_and_motion": "Sc 56%, W 29%, O 15%"}, {"frequency_cm-1": 398, "symmetry": "B1g", "allowed_in": "Raman", "gruneisen_parameter": -0.01, "slope_cm-1_per_GPa": 0.0, "kinetic_energy_and_motion": "O 100%"}, {"frequency_cm-1": 439, "symmetry": "B2g", "allowed_in": "Raman", "gruneisen_parameter": 1.6, "slope_cm-1_per_GPa": 3.3, "kinetic_energy_and_motion": "O 100%"}, {"frequency_cm-1": 483, "symmetry": "B1u", "allowed_in": "infrared", "gruneisen_parameter": 1.67, "slope_cm-1_per_GPa": 3.8, "kinetic_energy_and_motion": "O 95%; stretches W–O"}, {"frequency_cm-1": 510, "symmetry": "B2u", "allowed_in": "infrared", "gruneisen_parameter": 1.95, "slope_cm-1_per_GPa": 4.7, "kinetic_energy_and_motion": "O 92%; stretches W–O"}, {"frequency_cm-1": 510, "symmetry": "B3u", "allowed_in": "infrared", "gruneisen_parameter": 2.02, "slope_cm-1_per_GPa": 4.8, "kinetic_energy_and_motion": "O 95%; stretches W–O"}, {"frequency_cm-1": 540, "symmetry": "B3g", "allowed_in": "Raman", "gruneisen_parameter": 1.43, "slope_cm-1_per_GPa": 3.6, "kinetic_energy_and_motion": "O 100%; stretches W–O"}, {"frequency_cm-1": 617, "symmetry": "Ag", "allowed_in": "Raman", "gruneisen_parameter": 1.95, "slope_cm-1_per_GPa": 5.6, "kinetic_energy_and_motion": "O 100%; stretches W–O"}, {"frequency_cm-1": 836, "symmetry": "Ag", "allowed_in": "Raman", "gruneisen_parameter": 1.27, "slope_cm-1_per_GPa": 5.0, "kinetic_energy_and_motion": "O 100%; stretches W–O"}], "bulk_modulus_GPa": 214, "percent_change_of_axes_for_1_percent_of_volume": {"a": 0.34, "b": 0.46, "c": 0.2}}, "structure": {"cell": {"a": 6.546, "b": 6.709, "c": 3.197}, "sites": [["Sc", "2a", 0, 0, 0], ["W", "2c", 0.5, 0, 0.5], ["O", "4h", 0.2096, 0, 0.5], ["O", "4i", 0, 0.3135, 0]], "relaxed_in": "r²SCAN+U (U = 3 eV on W)", "starting_structure": "a calculated one, made by putting other elements into a structure from the Materials Project or the Crystallography Open Database and relaxing it with the learned potential PET-OMat"}, "ground_state": {"method": "r²SCAN+U", "program": "dft", "energy_above_hull_meV_per_atom": 0, "magnetic_order": "antiferromagnetic"}, "notes_on_the_results": {"notes": ["A separate calculation of its harmonic spectrum, by frozen waves, found no imaginary mode at its own wavevectors.", "The remaining notes are on the crystal's structure and ground state.", "A U works against bonds between atoms of Mo or W, and favours moments in their place. In this crystal, atoms of Mo or W have moments, and their polyhedra share edges or faces. Not all such neighbours really bond. But if these do, their moments, their couplings and the gap may be false, and a form with shorter bonds may be more stable. An oxide may also seem much more stable than it is: of 36 with such moments, the U lowered the energy above the hull in 28, and by over 100 meV per atom in 11."]}, "run_times": {"this_property": ["r²SCAN+U relaxation in a fixed cell, 7 runs (12 atoms, 270 k-points, spin-polarised): from 15 s (2 steps) to 58 s (3 steps) on 16 vCPUs, summing to 3.1 min.", "r²SCAN+U finite-difference Γ-point phonons with their ground state, 3 runs (12 atoms, 96 k-points, spin-polarised): 2.0 to 2.4 min each on 16 vCPUs (AMD EPYC), summing to 6.5 min.", "Together these used 2.6 vCPU-hours."]}}